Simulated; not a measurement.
{"material": "amorphous As₃₄Ge₃₀Te₃₆", "nominal_atomic_percent": {"As": 34.0, "Ge": 30.0, "Te": 36.0}, "how_its_cells_were_made": "A learned potential (a NEP) cooled 6 melts of about 100 atoms (starting temperature 1200 K) at 0.7 K/ps, under 0.3 GPa, and another, PET-MAD, annealed them. VASP, in r²SCAN+rVV10 without spin, then relaxed each glass's atoms and volume at 0 K. The melts were cooled under a load, which was chosen to bring six trial glasses near their measured densities. So fast a quench leaves more disorder than a real glass has, and the composition may really crystallise or unmix.", "cell": "Number 5 of 6. One cell's values scatter about the glass's.", "atoms_in_the_cell": {"As": 34, "Ge": 30, "Te": 36}, "structure": {"method": "A learned potential's quench, last relaxed in r²SCAN+rVV10 by our DFT code.", "cubic_cell_side_angstrom": 14.313, "positions_angstrom": {"As": [[7.94, 7.48, 8.68], [11.06, 6.14, 5.53], [5.89, 7.56, 5.15], [5.14, 12.33, 3.89], [7.92, 8.38, 11.89], [10.53, 7.86, 1.88], [4.49, 1.23, 12.59], [7.02, 5.36, 5.23], [3.76, 0.28, 6.92], [7.71, 8.62, 6.53], [13.58, 11.44, 2.87], [0.12, 7.13, 7.59], [2.41, 10.44, 4.55], [8.68, 11.61, 8.7], [6.58, 9.13, 9.93], [11.48, 9.52, 7.58], [2.35, 8.19, 7.15], [2.22, 3.29, 7.0], [12.82, 3.17, 7.98], [4.51, 9.63, 12.59], [9.15, 5.76, 4.01], [3.74, 12.26, 5.9], [9.39, 3.33, 4.26], [5.27, 5.57, 8.64], [3.16, 12.29, 0.88], [11.74, 8.14, 12.58], [4.81, 10.84, 7.59], [3.48, 4.58, 5.32], [10.62, 11.84, 7.14], [7.42, 12.35, 4.79], [10.03, 9.62, 11.41], [2.68, 8.79, 9.49], [11.31, 9.6, 0.24], [1.7, 12.66, 13.23]], "Ge": [[9.86, 3.97, 11.27], [10.15, 8.4, 9.3], [2.72, 5.92, 1.53], [5.22, 0.5, 3.71], [0.67, 7.34, 10.18], [11.42, 0.29, 9.98], [1.29, 0.1, 3.44], [12.89, 1.94, 5.86], [0.81, 8.98, 13.94], [4.66, 7.46, 10.1], [13.49, 9.46, 1.41], [7.83, 3.02, 2.42], [3.48, 3.92, 9.07], [11.09, 1.09, 13.35], [3.04, 9.93, 0.21], [1.99, 0.76, 12.65], [6.78, 9.79, 13.58], [4.17, 6.53, 6.7], [4.59, 13.09, 8.93], [11.36, 3.05, 2.8], [8.83, 3.72, 0.29], [7.11, 11.04, 6.86], [13.99, 0.56, 1.57], [1.66, 12.05, 2.81], [9.73, 1.04, 8.31], [6.33, 4.6, 12.08], [10.15, 8.37, 5.9], [10.98, 4.8, 7.65], [8.04, 10.75, 2.94], [0.48, 4.72, 7.99]], "Te": [[5.94, 4.74, 2.89], [7.19, 8.61, 1.59], [9.4, 12.12, 1.26], [4.97, 1.96, 10.11], [4.28, 6.29, 12.34], [8.02, 5.97, 13.75], [0.54, 2.38, 14.16], [4.78, 12.16, 11.89], [12.98, 7.32, 2.85], [3.34, 8.45, 2.31], [7.58, 14.02, 9.06], [4.91, 3.37, 14.08], [1.44, 4.55, 10.54], [1.1, 0.63, 10.13], [8.81, 3.49, 8.64], [10.59, 13.14, 11.87], [11.34, 4.35, 0.55], [3.18, 1.7, 2.65], [7.17, 0.59, 1.99], [12.68, 12.77, 8.54], [12.22, 2.54, 11.21], [7.16, 12.35, 13.62], [10.55, 0.61, 5.86], [11.47, 0.49, 2.37], [11.65, 6.25, 9.74], [0.8, 6.39, 13.95], [6.08, 1.12, 6.08], [13.61, 12.83, 14.28], [14.24, 10.24, 5.22], [2.02, 12.39, 9.51], [13.57, 3.66, 4.0], [13.73, 9.73, 11.78], [10.44, 9.85, 3.72], [8.54, 1.89, 12.74], [1.68, 6.09, 4.16], [0.32, 0.01, 5.86]]}}, "density": {"method": "The volume that VASP's r²SCAN+rVV10 gave after the learned potential's quench.", "known_error": "It was about 4% under the measured density in 32 chalcogenide glasses and films.", "g_per_cm3": 5.28}, "thermal_conductivity": {"method": "Calculated by the harmonic theory of Allen and Feldman, in r²SCAN+rVV10 without spin, by our plane-wave PAW DFT code. That relaxed the cell's atoms again at its volume, to 0.003 eV/Å, and found its force constants by perturbation theory, at 300 eV and Γ. They were interpolated to 4×4×4 wavevectors. The long-ranged forces of the Born charges are left out in this cell, where the filled and empty levels at that k-point, which may be a defect's, lie within 0.5 eV, and the levels there are smeared by 0.05 eV. A mode's diffusivity sums its couplings to the others by the heat flux, and we gave that sum's delta function a Gaussian's standard deviation of 0.38 meV, which is four spacings of the lower half of the modes. The modes have Bose–Einstein statistics, and the structure is frozen at every temperature. Anharmonicity, the long free paths of sound waves, any electrons' heat and a film's interfaces are left out.", "known_error": "It usually reads low, and it failed its check on changes. For about 35 chalcogenide glasses and films at room temperature, it gave a median of about 0.75 of the measured value, and 0.6 to 1.15 for eight in ten. Most bulk selenides read about 0.7, as did Ge₂Sb₂Te₅, the best-measured film, while one laboratory's films and two Te-rich glasses mostly read high. It followed the changes among bulk Ge–Ga–Se glasses, but among like tellurides it did worse than assuming none. Other temperatures are unchecked, and many such glasses soften or crystallise below 600 K.", "at_300_k_w_per_m_k": 0.152, "along_x_y_and_z_at_300_k_w_per_m_k": [0.152, 0.139, 0.164], "by_temperature_w_per_m_k": {"100 K": 0.139, "150 K": 0.146, "200 K": 0.149, "250 K": 0.151, "300 K": 0.152, "400 K": 0.153, "500 K": 0.153, "600 K": 0.153}}, "run_times": ["r²SCAN+rVV10 relaxation, perturbation theory and Allen–Feldman sums in our DFT code (100 atoms): 1,011 s on 16 vCPUs (AMD EPYC)."]}